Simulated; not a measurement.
{"formula": "NiAl2Si", "space_group": "P-3m1", "property": "relaxed structure and formation energy", "method": {"name": "r²SCAN", "program": "dft", "known_error": "On alloys and other crystals with few anions or none in our tests, it missed measured formation enthalpies by 0.05 eV per atom and volumes by 1.5% on average. Its competing phases and elements may have used any of our builds. Put on one zero, their energies agreed within 0.13 meV per atom in nine of ten, but about one magnetic run in fifty ended in another state."}, "notes": ["A learned potential took the relaxation's first steps, and DFT finished it. No distortion of lower symmetry was looked for, except any that an order of spins or orbitals brings, so the crystal may be unstable against one.", "The hull is built from a list of measured and predicted phases of these elements, in the same method. Most of those were relaxed by a learned potential and then loosely by DFT, which in a few left the potential's cell as it was.", "In our tests the cohesive energies of 22 transition metals missed by 0.4 eV per atom on average, and a compound carries its elements' errors in proportion.", "The states at the Fermi level are averaged over about 0.1 eV.", "The formation energy is relative to ferromagnetic fcc Ni, fcc Al and diamond Si.", "Our list of phases has no other structure of this formula, so none was compared."], "structure": {"cell": {"a": 3.929, "c": 4.517}, "sites": [["Ni", "1a", 0, 0, 0], ["Al", "2d", "1/3", "2/3", 0.1986], ["Si", "1b", 0, 0, 0.5]], "relaxed_in": "r²SCAN", "before_relaxation": {"source": "a calculated one from the Alexandria database", "space_group": "P-3m1", "cell": {"a": 3.975, "c": 4.515}, "sites": [["Ni", "1a", 0, 0, 0], ["Al", "2d", "1/3", "2/3", 0.1979], ["Si", "1b", 0, 0, 0.5]]}}, "values": {"formation_energy_eV_per_atom": -0.312, "energy_above_hull_meV_per_atom": 92, "cohesive_energy_eV_per_atom": 4.44, "band_gap_eV": 0.0, "states_at_fermi_level_per_eV_per_atom": 0.23, "unenhanced_sommerfeld_coefficient_mJ_per_K2_per_mol_of_atoms": 0.53, "density_g_per_cm3": 3.87, "volume_Å3_per_atom": 15.1, "magnetic_order": "none", "dimensions_of_bonding": 3, "is_polar": false, "nearest_neighbours_Å": {"Ni–Si": 2.26, "Ni–Al": 2.44}, "neighbours": {"Ni": "2 Si at 2.26 Å and 6 Al at 2.44 Å", "Al": "3 Ni at 2.44 Å, 3 Si at 2.65 Å and 3 Al at 2.89 Å", "Si": "2 Ni at 2.26 Å (180° apart) and 6 Al at 2.65 Å"}, "shortest_distances_of_other_pairs_Å": {"Ni–Ni": 3.93, "Si–Si": 3.93}, "lowest_mixture_of_other_formulas": [{"formula": "NiAl3", "space_group": "Pnma", "share_of_atoms": 0.5, "formation_energy_eV_per_atom": -0.412, "structure_is_from": "the Materials Project"}, {"formula": "NiAlSi", "space_group": "F-43m", "share_of_atoms": 0.375, "formation_energy_eV_per_atom": -0.528, "structure_is_from": "Alexandria"}, {"formula": "Si", "share_of_atoms": 0.125}], "energy_above_that_mixture_meV_per_atom": 92}, "notes_on_the_results": {"notes": ["No lower state came from starting with parallel spins."]}, "run_times": {"relaxation_and_ground_state": ["The learned potential PET-OMat, first guess at the structure, which DFT may not use (4 atoms): 8 s on 4 vCPUs (Intel Xeon).", "r²SCAN single point, 4 runs (4 atoms): from 4 s (600 k-points, light settings) to 7 s (600 k-points, spin-polarised, light settings) on 4 vCPUs (Intel Xeon), summing to 23 s.", "r²SCAN relaxation (4 atoms, 800 k-points, 6 steps): 11 s on 4 vCPUs (Intel Xeon).", "r²SCAN relaxation (4 atoms, 3,888 k-points, 4 steps): 7 s on 16 vCPUs (Intel Xeon).", "r²SCAN single point with band energies (4 atoms, 900 k-points, bands at 394 k-points): 12 s on 4 vCPUs (Intel Xeon).", "Together these used 5.5 vCPU-minutes."]}}